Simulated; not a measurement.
{"formula": "AuSn4Te5", "space_group": "I4/mmm", "property": "plasma frequency and Fermi velocity", "method": {"name": "r²SCAN+rVV10", "program": "The DFT code and BoltzTraP2 26.3.1", "known_error": "In our tests on 28 metals, its plasma frequencies missed the measured ones by 13% in the median and were mostly too high, most of all in the magnets Fe and FeSn, at 1.7 and 2.6 times the measured."}, "notes": ["BoltzTraP2 interpolated the bands from 198 irreducible k-points. The sums over the Fermi surface are at 300 K, without spin–orbit coupling. The plasma frequency is Drude's, unscreened. All electrons are taken to have one mean free path λ, which isn't calculated. Correlations that make electrons heavier are left out."], "structure": {"cell": {"a": 4.384, "c": 30.841}, "sites": [["Au", "2a", 0, 0, 0], ["Sn", "4e", 0, 0, 0.1969], ["Sn", "4e", 0, 0, 0.4021], ["Te", "2b", 0, 0, 0.5], ["Te", "4e", 0, 0, 0.0938], ["Te", "4e", 0, 0, 0.2995]], "relaxed_in": "r²SCAN+rVV10", "starting_structure": "a calculated one from the Alexandria database"}, "values": {"plasma_frequency_eV": 3.76, "rms_fermi_velocity_1e5_m_per_s": 7.08, "resistivity_times_mean_free_path_1e-16_ohm_m2": 25.5, "lowest_plasma_frequency_eV": 3.08, "highest_plasma_frequency_eV": 4.83, "resistivity_times_mean_free_path_along_best_axis_1e-16_ohm_m2": 16.8, "resistivity_times_mean_free_path_along_worst_axis_1e-16_ohm_m2": 34.5}, "ground_state": {"method": "r²SCAN+rVV10", "program": "dft", "energy_above_hull_meV_per_atom": 59, "magnetic_order": "none"}, "notes_on_the_results": {"notes": ["The plasma frequency is 3.08 eV in the ab plane and 4.83 along c, with a root mean square of 3.76. On their own k-mesh, these sums have 0.32 states per eV and atom at the Fermi level.", "The resistivity times λ is 34.5 × 10⁻¹⁶ Ω m² in the ab plane and 16.8 along c, with a harmonic mean of 25.5."]}, "run_times": {"this_property": ["r²SCAN+rVV10 single point with band energies, 5 runs (10 atoms, 243 k-points): from 7 s (bands at 35 k-points) to 67 s (bands at 320 k-points) on 16 vCPUs, summing to 2.3 min.", "BoltzTraP2, band interpolation and Boltzmann transport, 3 runs (10 atoms): from 4 s (6 bands, 35 irreducible k-points) to 4 s (6 bands, 198 irreducible k-points) on 4 vCPUs (Intel Xeon), summing to 12 s.", "Together these used 37 vCPU-minutes."]}}